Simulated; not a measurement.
{"formula": "Hf2SnP", "space_group": "P6_3/mmc", "property": "electric field gradients and quadrupole couplings", "method": {"name": "r²SCAN", "program": "dft", "known_error": "In our tests on 74 crystals, 83 quadrupole couplings of various elements lay typically 10% from the measured ones, and within 25% four times in five, though small ones can be far off."}, "notes": ["The gradients are for atoms at rest. Vzz is the tensor's principal value of largest size. A coupling is the size of eQVzz/h, for the isotope's tabulated quadrupole moment Q (Stone, IAEA, INDC(NDS)-0833, 2021).", "Spin–orbit coupling is left out, which can move the gradients at and beside Hf and Sn. In our tests it moved some heavy elements' by next to nothing, and Bi's in Bi₂Se₃ by over half.", "The remaining notes are on the crystal's structure and ground state.", "r²SCAN puts grey tin, the reference for Sn, about 0.1 eV per atom too far below white tin, the metal (against the real difference in Mehl et al., arXiv:2010.07168). So a metal's formation energy can be about 0.1 eV too high for each Sn atom, as our fit to measured intermetallics also finds, with a wide scatter. That changes its energy above the hull only where elemental Sn is a competing phase."], "caution": "Some of these results are doubtful; see the notes after them.", "structure": {"cell": {"a": 3.654, "c": 14.17}, "sites": [["Hf", "4f", "1/3", "2/3", 0.5997], ["Sn", "2c", "1/3", "2/3", 0.25], ["P", "2a", 0, 0, 0]], "relaxed_in": "r²SCAN", "starting_structure": "a calculated one, made by putting other elements into a structure from the Materials Project or the Crystallography Open Database and relaxing it with the learned potential PET-OMat"}, "values": {"sites": {"Hf": {"Vzz_1e21_V_per_m2": -3.06, "asymmetry": 0.0, "Vzz_axis": "along c", "isotope": "177Hf", "quadrupole_coupling_size_MHz": 249, "highest_NQR_line_MHz": 53.4}, "Sn": {"Vzz_1e21_V_per_m2": -20.0, "asymmetry": 0.0}, "P": {"Vzz_1e21_V_per_m2": 0.35, "asymmetry": 0.0}}}, "ground_state": {"method": "r²SCAN", "program": "dft", "energy_above_hull_meV_per_atom": 55, "magnetic_order": "none"}, "notes_on_the_results": {"notes": ["At Sn and P, a coarser mesh of k-points may change the gradient by up to a quarter, or by 0.04 × 10²¹ V/m² where it is small."]}, "run_times": {"this_property": ["r²SCAN single point with electric field gradients (8 atoms, 2,904 k-points): 18 s on 16 vCPUs (Intel Xeon).", "r²SCAN single point with electric field gradients (8 atoms, 1,445 k-points): 30 s on 4 vCPUs (Intel Xeon).", "Together these used 6.8 vCPU-minutes."]}}